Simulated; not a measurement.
{"formula": "Ba2Pd5Ge4", "space_group": "Cmce", "property": "optical response and colour of a metal", "method": {"name": "r²SCAN", "program": "dft", "known_error": "In our tests on 21 metals, its reflectance near 633 nm missed the measured one by 4 percentage points in the median, but by 19 to 28 in copper, TiN and AuAl₂, and in an earlier test by 38 in VN."}, "notes": ["The spectrum is that of independent particles, without local fields or spin–orbit coupling. The free electrons' damping isn't calculated, but taken as 0.1 eV. The transitions between bands are smeared by 0.1 eV, and their lifetimes, which would smooth peaks and dips, are left out.", "A reflectance is a flat surface's at normal incidence, and the colour is that of its mirror reflection in daylight. They and ε are means over polarisations. The film is free-standing and has that mean ε, and the sunlight is AM1.5G. The sphere is far smaller than the wavelength, and a value for a range is a mean over photon energy.", "The lowest plasmon is taken as the first energy at which ε₁ rises through zero with an ε₂ under 2, or under 5 if that zero is sharp. The strongest peak of energy loss can lie far higher. Over 8 eV ε₁ often grazes zero, so the plasmon can be many eV wide, and another zero could have counted. Its energy hasn't been tested against measurement."], "caution": "The crystal's structure or ground state is in some doubt; see the notes after the results.", "structure": {"cell": {"a": 11.092, "b": 14.227, "c": 5.894}, "sites": [["Ba", "8f", 0, 0.1431, 0.4642], ["Pd", "4a", 0, 0, 0], ["Pd", "8e", 0.25, 0.0241, 0.25], ["Pd", "8e", 0.25, 0.2269, 0.25], ["Ge", "16g", 0.1695, 0.1238, 0.9403]], "relaxed_in": "r²SCAN", "starting_structure": "a measured one from the Crystallography Open Database"}, "values": {"unscreened_plasma_energy_of_free_electrons_eV": 2.69, "least_unscreened_plasma_energy_over_polarisations_eV": 2.1, "polarisation_of_plasmon_and_onset": "along c", "lowest_plasmon_eV": 12.27, "interband_onset_eV": null, "reflectance_percent": {"450 nm": 39, "550 nm": 43, "633 nm": 48, "650 nm": 49}, "permittivity_at_633_nm": {"ε1": -0.78, "ε2": 13}, "interband_ε2": {"0.5 eV": 51, "0.75 eV": 31, "1 eV": 22, "1.25 eV": 20, "1.5 eV": 20, "2 eV": 13, "3 eV": 9.4, "5 eV": 6.2}, "plasmonic_quality_−ε1/ε2_at_633_nm": 0.06, "colour_CIELAB": {"L*": 72, "a*": 2, "b*": 6, "C*": 6}, "sunlight_absorbed_by_an_opaque_piece_percent": 49, "daylight_through_a_10_nm_film_percent": 37, "width_of_hyperbolic_range_eV": 0.0, "absorption_of_a_small_sphere_in_water_um2_per_um3": {"400 to 700 nm": 21, "700 to 1350 nm": 7.1}, "mean_interband_ε2_from_800_to_2500_nm": 27}, "ground_state": {"method": "r²SCAN", "program": "dft", "energy_above_hull_meV_per_atom": 0, "magnetic_order": "none"}, "notes_on_the_results": {"notes": ["The free electrons' plasma energy is 2.69 eV (2.7 along a, 2.1 along b and 3.2 along c). The plasmon is given for light polarised along c, where the crystal conducts best. That polarisation's ε₁ first rises through zero at 1.18 eV, but with an ε₂ of 20 that is too damped to count as a plasmon. The lowest zero that is sharp, or has little loss, is the plasmon at 12.27 eV.", "For light polarised along c, the ε₂ of the transitions between bands is already over 1 at 0.3 eV, the lowest energy that is looked at, so no onset is given. A clear window, in which it stays under 1 just above the plasmon, is looked for only where the plasmon lies under 5 eV.", "At 633 nm, by axis, ε is −1.1 + 10i along a, 1.2 + 17i along b and −2.4 + 12i along c. Depending on the polarisation, it reflects 45% along a, 50% along b and 50% along c, a contrast of 6 points by the unrounded values.", "The absorption of a small sphere of it in water has no strong, clear peak between 0.5 and 5 eV, but rises to 65 μm² per μm³ by 5 eV. The sphere's plasmon needs ε₁ near −3.5 and a small ε₂.", "From 3.37 eV to 5.26 eV, ε₁ is negative for one polarisation and positive for another, and that is the widest of several such stretches. But to count as hyperbolic it has to be larger in size than ε₂ in both, and no such range is 0.05 eV wide. Within that stretch it comes nearest at 4.04 eV, where ε is 2.2 + 7.6i along a, −1.9 + 7.4i along b and 0.57 + 8.3i along c.", "The remaining notes are on the crystal's structure and ground state.", "Learned potentials relaxed some other structures of this formula and put them higher, and DFT didn't calculate them, so one may still be lower."]}, "run_times": {"this_property": ["r²SCAN single point with independent-particle optics (22 atoms, 120 k-points, 202 empty bands): 2.3 h on 16 vCPUs (AMD EPYC)."]}}